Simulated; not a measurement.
{"step": "CCHCHCC* → CCHCHC* + C*", "face": "Ir(100)", "about": "Part of a network of reactions for the thermal atomic layer deposition of Ir on itself. The slab was cut from the crystal at rev-vdW-DF2's lattice (a = 3.859 Å), and is 7.7 Å thick, with its lowest 60% of atoms held. In rev-vdW-DF2 its surface energy is 22% above that of the lowest face that was tried, (111). In rev-vdW-DF2's tests of this slab with Cl, CO and an adatom, a finer k-mesh than the energies' moved an energy of adsorption by up to 0.009 eV (0.5%), a wider cell (where the site was the same) by 0.02 eV (0.9%), and more held layers by 0.06 eV (3.3%), where the percentages are of those energies' mean size. This face is as it was cut. A real clean Ir(100) takes on a denser, nearly hexagonal top layer, which many adsorbates undo, and which wasn't calculated.", "method": "Plane-wave PAW DFT in our DFT code. rev-vdW-DF2 made the structures and vibrations, from starts that learned potentials proposed, and r²SCAN+rVV10, optB88-vdW and RPBE are single points on those structures. optB88-vdW is close kin to rev-vdW-DF2, so their agreement shows little, and RPBE has no dispersion, so it binds large fragments too weakly. A star marks what is adsorbed. Each fragment is alone in its cell on a clean face, where a film that grows is crowded and rough. Energies are electronic, with no zero-point energy unless they say so. The slab is Ir80, with its lowest 48 atoms held, in a cell of 1.19 nm² by 25 Å, with a dipole correction. Its k-mesh is 2×2 shifted for structures and 3×3 shifted for energies, which are extrapolated from a Gaussian smearing of 0.2 eV. Each energy had a search for lower electronic states. rev-vdW-DF2's also tested for a magnet, and the other methods have spin only where it found one. Wavenumbers are with the slab held still, so by the reduced mass the stretch of a bond to one of its atoms is too low, by up to about half where that atom is much the lighter. Reactants and products are each at their lowest found, and apart, from runs that aren't among those timed here. Atoms count as bonded within 1.22 times the sum of their covalent radii plus 0.1 Å, and hollows of different stacking aren't told apart.", "search": "The learned potential PET-MAD began 18 scans and 40 guesses with the bonds half made, and refined the lowest, which it also tried at 24 other places. Another learned potential climbed from 32 copies of the lowest tops. DFT tried 3 of the lowest paths, and a lower one may exist. Moves between sites and conformers are taken to be faster than the step. One calculator jumped between all these structures, which is the likely cause of any warning on its trajectory's energy.", "known_errors": ["Against 15 barriers of small molecules on Ru, Rh, Ir and NiAl, derived from measurements (three are those of functionals that match molecular beams, one of them RPBE), the mean absolute error was 0.41 eV (46% of the mean size) in rev-vdW-DF2, 0.50 (55%) in r²SCAN+rVV10, 0.35 (39%) in optB88-vdW and 0.16 (18%) in RPBE. On average rev-vdW-DF2 put the 7 from the gas 0.56 eV (77%) too low, the 5 splittings on the surface 0.29 eV (31%) too low and the 3 recombinations 0.28 eV (22%) too high. In rev-vdW-DF2, 29 differences between them of over 0.2 eV (0.87 on average) were 58% off, and 86% had the right sign. So rev-vdW-DF2 missed our pass mark (0.2 eV and 25%, with differences under 50% off and 85% right in sign). RPBE met it. Trends between faces are barely tested. No measured case had a halogen, a precursor or a large ligand, or was on Mo or a silicide.", "A random 162 steps were searched again on PET-MAD alone, about three times as hard and from another seed. In rev-vdW-DF2 its top was over 0.1 eV lower (about 14% of a typical barrier) in 24, and that much higher in 11. Only 10 of the lower ones were converged saddles that lead to the products, and those were at most 0.5 eV lower.", "As a test of the program alone, VASP made r²SCAN+rVV10 single points on the same structures for 1099 steps of smaller fragments without spin. Its barriers differed from our DFT code's by a mean 0.004 eV (0.6% of their mean size), and by at most 0.03."], "outcome": "The top is a saddle that was converged on DFT's forces, with a negative curvature along its mode. DFT relaxations from its two sides gave the structures before and after it. Those could stop at 0.05 eV/Å, so either may be a shelf and no true minimum.", "top_above_the_reactants_eV": {"rev-vdW-DF2": 1.38, "r²SCAN+rVV10": 1.5, "optB88-vdW": 1.49, "RPBE": 1.35, "range": "0.15 eV, 10% of their mean size (0.12 eV without RPBE)"}, "reaction_energy_eV": {"rev-vdW-DF2": -0.43, "r²SCAN+rVV10": -0.5, "optB88-vdW": -0.3, "RPBE": -0.45, "range": "0.20 eV, 48% of their mean size (0.20 eV without RPBE)", "signs": "agree"}, "rates": {"about": "By transition-state theory, at kT/h over the highest in free energy of the top and the two sides, with no tunnelling, diffusion or count of equivalent paths. Where two fragments meet, a constant is per site, and is to be multiplied by both coverages. The adsorbate's atoms vibrate harmonically on a rigid slab, with imaginary modes and those under 50 cm⁻¹ raised to that, which understates the entropy of what is loosely bound.", "°C": [200, 300, 400], "forward": {"rev-vdW-DF2_zero_point_change_to_the_top_eV": -0.1, "rev-vdW-DF2_prefactor_over_the_top_at_300_°C_per_s": "2.1e+13", "log10_rate_constant_per_s": {"rev-vdW-DF2": [-0.4, 2.0, 3.8], "r²SCAN+rVV10": [-1.7, 1.0, 2.9], "optB88-vdW": [-1.6, 1.1, 3.0], "RPBE": [-0.1, 2.3, 4.0], "range": [1.6, 1.3, 1.1], "range_without_RPBE": [1.3, 1.0, 0.9]}}, "backward": {"rev-vdW-DF2_zero_point_change_to_the_top_eV": -0.04, "rev-vdW-DF2_prefactor_over_the_top_at_300_°C_per_s": "8.2e+12", "log10_rate_constant_per_s": {"rev-vdW-DF2": [-6.1, -2.7, -0.4], "r²SCAN+rVV10": [-8.0, -4.4, -1.8], "optB88-vdW": [-5.9, -2.5, -0.2], "RPBE": [-5.9, -2.6, -0.3], "range": [2.1, 1.9, 1.6], "range_without_RPBE": [2.1, 1.9, 1.6]}}}, "in_rev-vdW-DF2": {"apart": {"CCHCHCC*": "C to 2 Ir (×3); C to 1 Ir (×2)", "C*": "C to 4 Ir", "CCHCHC*": "C to 2 Ir; C to 1 Ir (×2); C to 4 Ir"}, "along_the_path": {"before": {"eV_against_the_top_on_the_structures_mesh": -1.0, "parting_C1–C2_Å": 1.4, "bonded": "C to 3 Ir; C to 2 Ir; C to 4 Ir"}, "top": {"eV_against_the_top_on_the_structures_mesh": 0.0, "parting_C1–C2_Å": 1.87, "bonded": "C to 4 Ir (×2); C to 2 Ir; C to 1 Ir"}, "after": {"eV_against_the_top_on_the_structures_mesh": -1.39, "parting_C1–C2_Å": 3.01, "bonded": "C to 4 Ir (×2); C to 1 Ir (×2); C to 3 Ir"}}, "at_the_top": {"bonds_to_the_slab_Å": {"C1–Ir(s)": [2.07, 2.09, 2.12, 2.13], "C2–Ir(s)": [1.99, 2.01], "C5–Ir(s)": [2.32], "C7–Ir(s)": [2.14, 2.15, 2.18, 2.23]}, "own_bonds_Å": {"C1–C2": 1.87, "C2–C3": 1.42, "C3–H4": 1.09, "C3–C5": 1.43, "C5–H6": 1.09, "C5–C7": 1.46}, "bader_charge_e": -1.05, "bader_charges_e": {"C1": -0.46, "C2": -0.26, "C3": 0.01, "H4": 0.08, "C5": -0.04, "H6": 0.08, "C7": -0.44}, "work_function_eV": {"clean": 5.81, "with_it": 5.25}, "d_band_centre_of_the_bonded_atoms_when_clean_eV": -2.02, "largest_move_of_a_slab_atom_Å": 0.21, "wavenumbers_cm-1": "453i 144 230 316 353 362 413 418 468 485 550 735 764 870 1003 1094 1122 1283 1325 3059 3075", "structure_Å": "C1 0.00 0.00 0.86; C2 0.07 1.77 1.47; C3 0.55 2.72 2.41; H4 -0.08 3.11 3.22; C5 1.86 3.26 2.19; H6 2.27 3.99 2.89; C7 2.67 2.75 1.08; Ir(s) -1.42 1.44 0.19; Ir(s) -1.37 -1.34 0.08; Ir(s) 1.43 1.34 0.06; Ir(s) 1.37 -1.36 0.06; Ir(s) 1.37 4.16 0.11; Ir(s) 4.08 1.37 0.05; Ir(s) 4.08 4.06 0.05"}}, "run_times": ["a search for a fragment's poses with the learned potential PET-MAD (87 atoms): 648 s on 16 vCPUs (AMD EPYC).", "a search for a step's saddles with the learned potential PET-MAD (87 atoms): 815 s on 16 vCPUs (AMD EPYC).", "rev-vdW-DF2 search for a saddle and its ends in our DFT code, with the learned potential PET-MAD choosing the steps, 2 runs (87 atoms): 952 to 1,385 s each on 16 vCPUs (AMD EPYC, Intel Xeon).", "rev-vdW-DF2 relaxation of a slab in our DFT code (80 atoms): 58 s on 16 vCPUs (Intel Xeon).", "rev-vdW-DF2 single point on a slab in our DFT code, with a search for lower electronic states, 3 runs (80 to 87 atoms): 29 to 641 s each on 16 vCPUs (AMD EPYC).", "r²SCAN+rVV10 single point on a slab in our DFT code, with a search for lower electronic states, 2 runs (80 to 87 atoms): 193 to 508 s each on 16 vCPUs (AMD EPYC, Intel Xeon).", "optB88-vdW single point on a slab in our DFT code, with a search for lower electronic states, 2 runs (80 to 87 atoms): 49 to 78 s each on 16 vCPUs (AMD EPYC).", "RPBE single point on a slab in our DFT code, with a search for lower electronic states, 2 runs (80 to 87 atoms): 56 to 61 s each on 16 vCPUs (AMD EPYC).", "searches for saddles and their ends with a learned potential, and not DFT (87 atoms): 25 s on one shared H100.", "rev-vdW-DF2 force constants of an adsorbate by finite differences in our DFT code, 2 runs (87 atoms): 689 to 776 s each on 16 vCPUs (AMD EPYC, Intel Xeon)."]}